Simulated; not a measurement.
{"formula": "LiCuVO4", "space_group": "Imma", "property": "the electronic and static permittivities, Born charges and optical vibrations at Γ", "method": {"name": "the dielectric response, starting from the crystal as relaxed in HSE06+D3", "program": "our DFT code", "run_in": "HSE06+D3", "as_run": ["Our DFT code calculated the response to a field and the vibrations at Γ by perturbation theory in HSE06+D3, for the relaxed crystal, in its magnetic order and averaged over that order's domains. The force constants come from a coarser k-mesh than usual, on which soft polar vibrations come out too soft."], "by_quantity": ["birefringence: HSE06+D3, of the electrons alone, at long wavelengths; in size", "refractive index: HSE06+D3, of the electrons alone, at long wavelengths"], "in_general": "Perturbation theory gives the electronic permittivity and, except in most magnets, the Born charges. Where it can't take the ground state's functional, another stands in. Harmonic vibrations give the ions' part. Against measurements, r²SCAN's electronic permittivity was typically 5% off (HSE06's 2%), at worst 31% high or 66% low, and the top frequency 3%. Across 120 crystals, r²SCAN's static permittivity was typically 4% off below 20, and 21% above. Our DFT code gives the electrons' response and force constants. A repeat uses VASP. Our own scripts take slopes where runs give only forces or Berry phases, impose symmetry and sum rules, find the modes, and apply Gonze and Lee's formulas."}, "notes": ["Our DFT code calculated the response to a field and the vibrations at Γ by perturbation theory in HSE06+D3, for the relaxed crystal, in its magnetic order and averaged over that order's domains. The force constants come from a coarser k-mesh than usual, on which soft polar vibrations come out too soft."], "structure": {"cell": {"a": 5.594, "b": 5.717, "c": 8.605}, "sites": [["Li", "4c", 0.25, 0.25, 0.25], ["Cu", "4a", 0, 0, 0], ["V", "4e", 0, 0.25, 0.6159], ["O", "8h", 0, 0.0148, 0.7268], ["O", "8i", 0.2383, 0.25, 0.0003]], "relaxed_in": "HSE06+D3", "starting_structure": "a measured one from the Crystallography Open Database"}, "values": {"electronic_permittivity": 4.23, "static_permittivity": 11.7, "refractive_index": 2.057, "birefringence": 0.205, "lowest_optical_vibration_at_Γ_in_cm⁻¹": 112, "highest_vibration_at_Γ_without_the_longitudinal_shift_in_cm⁻¹": 936, "highest_vibration_at_Γ_with_the_longitudinal_shift_in_cm⁻¹": 1005}, "notes_on_the_results": {"notes": ["Electronic permittivity ε∞, with the ions held: 4.69 along a, 4.16 along b and 3.84 along c, with a mean of 4.23. Well below the gap and above the vibrations, the mean gives a refractive index of 2.057, and the birefringence is 0.205.", "Born charges in e, as means over directions: Li +1.36 (principal values +0.88, +1.52 and +1.69), Cu +2.29 (principal values +1.33, +2.69 and +2.84), V +3.95 (principal values +3.55, +3.57 and +4.74), O1 −1.69 (principal values −3.12, −1.01 and −0.95), O2 −2.11 (principal values −3.87, −1.42 and −1.02).", "Static permittivity, with the ions free and the cell held: 10.8 along a, 10.4 along b and 14.0 along c, with a mean of 11.7. Of the 7.50 that the ions add to the mean, 1.63 comes from the vibration at 159 cm⁻¹ (kinetic energy 61% Cu, 19% O and 18% V), 1.29 from that at 324 cm⁻¹ (85% Li and 12% O) and 1.07 from that at 296 cm⁻¹ (44% Li, 33% Cu and 20% O). The polar vibrations' mean frequency, weighted by what each adds and taken over inverse squares, is 256 cm⁻¹.", "Optical vibrations at Γ, without the longitudinal shift, run from 112 to 936 cm⁻¹, and number 39. The lowest one's kinetic energy is 97% Cu, and the highest one's 88% O and 12% V. With the field that a long polar wave brings, the highest frequency in any direction is 1005 cm⁻¹, and that vibration's kinetic energy is 67% O and 33% V."]}, "run_times": {"this_calculation": ["Our DFT code, HSE06+D3 DFPT Γ-point phonons with their ground state (28 atoms, 15 k-points, spin-polarised): 2.2 h on 32 vCPUs (AMD EPYC).", "Our DFT code, HSE06 single point (28 atoms, 32 k-points, spin-polarised): 62 s on 16 vCPUs (AMD EPYC).", "Our DFT code, HSE06 DFPT permittivity and Born charges with their ground state (28 atoms, 32 k-points, spin-polarised): 16 min on 32 vCPUs (AMD EPYC).", "Together these used 80 vCPU-hours."]}}